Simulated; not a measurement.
{"formula": "HfTa3C2", "space_group": "P-3m1", "property": "plasma frequency and Fermi velocity", "method": {"name": "r²SCAN", "program": "The DFT code and BoltzTraP2 26.3.1", "known_error": "In our tests on 28 metals, its plasma frequencies missed the measured ones by 13% in the median and were mostly too high, most of all in the magnets Fe and FeSn, at 1.7 and 2.6 times the measured."}, "notes": ["BoltzTraP2 interpolated the bands from 1046 irreducible k-points. The sums over the Fermi surface are at 300 K, without spin–orbit coupling. The plasma frequency is Drude's, unscreened. All electrons are taken to have one mean free path λ, which isn't calculated. Correlations that make electrons heavier are left out."], "values": {"plasma_frequency_eV": 3.03, "rms_fermi_velocity_1e5_m_per_s": 3.66, "resistivity_times_mean_free_path_1e-16_ohm_m2": 22.3, "lowest_plasma_frequency_eV": 2.83, "highest_plasma_frequency_eV": 3.38, "resistivity_times_mean_free_path_along_best_axis_1e-16_ohm_m2": 17.9, "resistivity_times_mean_free_path_along_worst_axis_1e-16_ohm_m2": 25.4}, "structure": {"cell": {"a": 6.292, "c": 5.026}, "sites": [["Hf", "2d", "1/3", "2/3", 0.2719], ["Ta", "6i", 0.1663, 0.8337, 0.7558], ["C", "1a", 0, 0, 0], ["C", "3e", 0.5, 0, 0]], "relaxed_in": "r²SCAN", "starting_structure": "a calculated one from the Alexandria database"}, "ground_state": {"method": "r²SCAN", "program": "dft", "energy_above_hull_meV_per_atom": 35, "magnetic_order": "none"}, "notes_on_the_results": {"notes": ["The plasma frequency is 2.83 eV in the ab plane and 3.38 along c, with a root mean square of 3.03. On their own k-mesh, these sums have 0.38 states per eV and atom at the Fermi level.", "The resistivity times λ is 25.4 × 10⁻¹⁶ Ω m² in the ab plane and 17.9 along c, with a harmonic mean of 22.3."]}, "run_times": {"this_property": ["r²SCAN single point with band energies, 7 runs (12 atoms, 384 k-points): from 9 s (bands at 70 k-points) to 32 s (bands at 1,046 k-points) on 16 vCPUs (AMD EPYC), summing to 2.1 min.", "BoltzTraP2, band interpolation and Boltzmann transport, 4 runs (12 atoms, 6 bands): from 3 s (70 irreducible k-points) to 7 s (1,046 irreducible k-points) on 4 vCPUs (Intel Xeon), summing to 18 s.", "Together these used 34 vCPU-minutes."]}}